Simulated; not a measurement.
{"material": "amorphous SiO₂/largely crystalline HfO₂ with an oxide layer of 50% Nb and 50% Tb", "family": "dipole layers between amorphous silica and largely crystalline hafnia", "design": {"dopant": "Nb", "codopant": "Tb", "share": 50}, "added_cations_1e14_per_cm2": {"Nb": 3.63, "Tb": 3.63}, "method": "Learned potentials made this structure. NEP89 quenched the two films, and PET-MAD relaxed them, and then, with every mass set to 25 u, melted the middle of the stack at 5000 K, held it at 3200 K for 4.5 ps, cooled it to 1400 K in 9 ps and then to 100 K, and relaxed it. r²SCAN in our DFT code at 500 eV (PAW, Γ point, dipole correction) then relaxed it for up to 12 steps, towards 0.12 eV/Å. Atoms tagged 0 stayed where the potentials put them, and those tagged 2 moved as one body. The undoped stacks' and crystalline oxides' values were calculated beforehand in our DFT code, with the same PAW files. A threshold shift is the vacuum step of a blank, which is the same stack with a layer of HfO₂, less this stack's. The learned potential is poor for open 4f shells, so it melted Y in place of Tb, and only the DFT relaxation tells the two apart. There Tb is trivalent, with its 4f electrons held in the core, so their levels are left out of the gap.", "check_against_measurements": "This method missed its check: for six elements, differences between mean shifts were 0.32 V off, where 0.25 was allowed and predicting no change gives 0.44. That supports a large change's direction, and not its size. The other quantities are unchecked. No measured shift was compared for Nb. No measured shift was compared for Tb.", "limits": "There is no silicon channel, gate metal or fixed charge, and the layer was put at the interface by hand. The potentials have no explicit long-range electrostatics. PET-MAD's energies favour large dipoles more than r²SCAN's do, so it probably exaggerates differences between layers. The slab's free faces can set its gap. The melt's height is fixed by an assumed volume for each oxide, which the added thickness mostly repeats.", "note": "This is one small glass. Its step scatters from glass to glass by 0.6 to 1.2 V, depending on the layer, so only the mean of many is a prediction. A state's shares are as our DFT code divides it among the atoms, and another division would give other shares.", "caution": "Some of these results are doubtful; see the notes after them.", "zero_of_the_shifts": "The blank only adds HfO₂ to HfO₂, which should shift nothing, yet its vacuum step lies 0.26 ± 0.05 V from that of the stack with no layer, for an unknown cause. So the zero of these shifts is unsure by about that much, and those from the blank were mostly more negative than the measured ones. This layer's mean shift is negative from the blank and positive from the stack with no layer, so the calculation doesn't show which way it moves a threshold.", "threshold_shift_of_all_cells_V": {"mean": -0.138, "standard_error": 0.072, "cells": 128, "mean_from_the_stack_with_no_layer": 0.127}, "r2SCAN": {"vacuum_step_hafnia_less_silica_eV": -1.528, "slab_gap_eV": 3.552, "highest_filled_state_shares": {"O": 0.95, "Si": 0.0, "Hf": 0.03, "Tb": 0.01, "Nb": 0.01}, "lowest_empty_state_shares": {"O": 0.32, "Si": 0.01, "Hf": 0.02, "Tb": 0.0, "Nb": 0.64}, "threshold_shift_V": -0.297, "largest_force_left_eV_per_angstrom": 0.078, "dopants": {"Nb": {"effective_coordination_number": 4.04, "oxygen_bond_angstrom": 1.889, "share_of_its_oxygens_on_Si": 0.19, "share_of_its_oxygens_on_Hf": 0.44}, "Tb": {"effective_coordination_number": 5.46, "oxygen_bond_angstrom": 2.296, "share_of_its_oxygens_on_Si": 0.18, "share_of_its_oxygens_on_Hf": 0.68}}, "Si_O_Si_bridges": 46, "oxygens_on_one_Si": 4, "O_O_bonds": 0}, "structure_from_the_learned_potentials": {"cell_angstrom": [10.5, 10.5, 30.0], "elements": "O Si O O O O O O Si Si O O O Si O O O Si O O Si O O O Si Si O Si Si Si Si O O O O O O Si Si O Si O Si O O O O O Si Si O O O Si O O O Si O O Si O Si O O Si Si O O O O O Hf O O O Hf O O O O O O O O O Hf O Hf O O O O O O O Hf O O O O O Hf O Hf O O O Hf O Hf Hf Hf O O O Hf O Hf Hf O O O Hf Hf O Hf O Hf O O Hf O O O Hf O Hf Hf Hf O Hf O O O O Tb Tb O O O Nb Tb O Nb O O O O O O O O Tb Nb Nb O O", "tags": "110000110001111101010001101100011000100010010101110001001001010101101000212111222211222212122122111221111212222212121111211221222122111112122111111111111111111111111111", "positions_angstrom": [[3.572, 6.029, 12.457], [0.673, 1.28, 9.46], [7.84, 9.416, 5.881], [8.157, 5.403, 7.671], [1.144, 0.239, 6.128], [3.814, 4.537, 5.869], [6.971, 8.749, 10.413], [6.934, 0.904, 9.845], [5.002, 1.686, 6.404], [2.759, 5.348, 6.831], [5.724, 2.92, 5.658], [5.241, 1.584, 12.478], [4.786, 10.207, 10.477], [4.737, 10.486, 12.103], [8.674, 3.084, 12.115], [6.239, 6.895, 12.249], [7.448, 3.324, 9.179], [9.824, 3.633, 11.159], [1.737, 1.59, 8.25], [3.165, 10.398, 12.522], [8.158, 5.497, 6.043], [0.932, 2.723, 5.93], [3.029, 6.828, 6.25], [9.301, 4.807, 10.121], [10.067, 8.52, 12.021], [9.995, 9.21, 8.934], [9.964, 8.572, 10.408], [1.721, 3.354, 12.829], [6.322, 9.556, 6.447], [4.019, 7.942, 6.865], [8.679, 4.283, 8.721], [5.137, 5.708, 10.265], [0.505, 7.232, 12.463], [1.177, 5.092, 6.73], [6.14, 9.698, 8.065], [0.122, 8.522, 5.885], [1.3, 1.777, 13.02], [4.744, 5.787, 8.727], [5.435, 4.437, 6.112], [9.903, 0.354, 8.983], [5.071, 5.81, 11.899], [5.652, 0.36, 5.787], [0.051, 3.935, 6.508], [5.929, 9.506, 12.66], [9.838, 3.474, 7.903], [5.061, 2.833, 10.211], [8.956, 8.503, 7.921], [1.558, 0.54, 10.606], [1.615, 0.368, 12.215], [6.252, 2.264, 9.267], [4.578, 7.365, 8.302], [5.369, 8.294, 6.034], [9.338, 4.465, 5.554], [6.924, 8.36, 12.011], [8.583, 6.984, 5.643], [2.973, 9.179, 6.775], [10.487, 2.505, 10.211], [1.333, 9.26, 6.732], [5.412, 1.902, 7.949], [3.121, 3.214, 11.998], [9.041, 8.372, 6.299], [4.716, 10.169, 14.875], [1.845, 1.586, 6.63], [8.492, 8.412, 12.532], [5.596, 4.886, 7.674], [4.673, 2.973, 11.75], [6.195, 9.96, 9.654], [3.397, 1.702, 6.221], [0.425, 9.803, 12.6], [3.217, 5.222, 8.414], [0.969, 8.95, 8.288], [6.674, 5.241, 5.414], [6.534, 7.75, 24.16], [7.028, 5.732, 17.314], [10.49, 6.011, 24.533], [1.23, 2.438, 19.848], [0.112, 0.772, 20.375], [1.878, 4.361, 17.461], [2.432, 9.507, 24.581], [5.237, 9.499, 24.53], [2.751, 4.252, 22.757], [0.031, 4.263, 22.57], [4.008, 9.429, 21.006], [6.338, 2.164, 20.024], [2.433, 6.002, 24.575], [8.006, 0.753, 22.769], [6.532, 0.75, 24.157], [7.678, 9.504, 24.586], [0.315, 4.254, 20.426], [0.037, 0.754, 22.573], [9.72, 6.128, 17.079], [10.482, 2.515, 24.524], [2.756, 0.752, 22.765], [0.866, 6.628, 15.168], [5.287, 7.744, 22.572], [8.009, 7.757, 22.776], [7.997, 9.423, 19.187], [7.588, 2.704, 17.381], [9.339, 2.514, 20.96], [5.28, 4.249, 22.564], [2.426, 2.506, 24.575], [9.308, 9.604, 20.88], [4.936, 0.722, 20.469], [9.17, 0.867, 18.846], [2.884, 5.91, 18.327], [0.039, 7.768, 22.581], [4.203, 4.338, 18.78], [8.003, 4.258, 22.764], [3.871, 6.001, 23.047], [7.674, 2.504, 24.575], [9.121, 6.007, 23.06], [1.283, 4.256, 24.153], [0.245, 7.955, 16.773], [5.286, 0.746, 22.569], [9.67, 9.565, 16.318], [5.236, 5.995, 24.525], [5.313, 7.866, 20.458], [1.472, 7.484, 18.374], [2.856, 9.259, 18.372], [8.463, 6.092, 18.742], [5.232, 2.502, 24.522], [4.632, 1.785, 16.845], [8.483, 4.124, 15.044], [1.289, 7.757, 24.163], [1.283, 0.756, 24.158], [4.604, 5.985, 20.96], [3.872, 9.503, 23.052], [7.678, 6.0, 24.584], [9.116, 2.507, 23.05], [7.074, 7.522, 19.487], [10.488, 9.515, 24.544], [3.867, 2.503, 23.046], [4.016, 2.551, 20.939], [9.493, 6.0, 20.758], [1.307, 9.815, 19.747], [8.096, 2.795, 19.34], [9.433, 8.029, 18.663], [6.529, 4.251, 24.152], [8.895, 0.863, 16.576], [9.125, 9.507, 23.064], [2.757, 7.755, 22.768], [5.315, 4.142, 20.433], [9.558, 4.205, 18.838], [10.236, 2.226, 16.262], [5.666, 7.49, 15.003], [5.836, 3.747, 15.093], [2.972, 2.603, 18.275], [7.233, 2.749, 13.622], [7.17, 10.331, 17.544], [7.161, 4.595, 19.771], [3.916, 7.639, 19.08], [7.102, 4.206, 16.283], [0.202, 4.381, 16.034], [7.305, 1.105, 15.21], [1.883, 6.512, 13.573], [5.546, 4.239, 12.356], [2.868, 7.941, 14.079], [4.687, 9.341, 17.204], [1.684, 5.61, 20.122], [3.538, 6.726, 16.609], [1.963, 9.205, 16.639], [1.8, 4.37, 14.114], [0.618, 4.197, 11.974], [0.437, 7.731, 20.344], [4.212, 8.197, 15.58], [5.632, 0.399, 16.279], [6.396, 9.799, 20.306], [3.607, 0.594, 18.971]]}, "structure_after_r2SCAN": {"cell_angstrom": [10.5, 10.5, 30.0], "elements": "O Si O O O O O O Si Si O O O Si O O O Si O O Si O O O Si Si O Si Si Si Si O O O O O O Si Si O Si O Si O O O O O Si Si O O O Si O O O Si O O Si O Si O O Si Si O O O O O Hf O O O Hf O O O O O O O O O Hf O Hf O O O O O O O Hf O O O O O Hf O Hf O O O Hf O Hf Hf Hf O O O Hf O Hf Hf O O O Hf Hf O Hf O Hf O O Hf O O O Hf O Hf Hf Hf O Hf O O O O Tb Tb O O O Nb Tb O Nb O O O O O O O O Tb Nb Nb O O", "tags": "110000110001111101010001101100011000100010010101110001001001010101101000212111222211222212122122111221111212222212121111211221222122111112122111111111111111111111111111", "positions_angstrom": [[3.691, 6.048, 12.46], [0.682, 1.277, 9.462], [7.84, 9.416, 5.881], [8.157, 5.403, 7.671], [1.144, 0.239, 6.128], [3.814, 4.537, 5.869], [7.029, 8.768, 10.397], [6.961, 0.907, 9.831], [5.002, 1.686, 6.404], [2.759, 5.348, 6.831], [5.724, 2.92, 5.658], [5.317, 1.59, 12.467], [4.816, 10.211, 10.47], [4.789, 10.506, 12.093], [8.799, 3.152, 12.136], [6.349, 6.894, 12.206], [7.448, 3.324, 9.179], [9.91, 3.682, 11.131], [1.737, 1.59, 8.25], [3.218, 10.453, 12.526], [8.158, 5.497, 6.043], [0.932, 2.723, 5.93], [3.029, 6.828, 6.25], [9.325, 4.827, 10.1], [10.139, 8.571, 12.029], [9.995, 9.21, 8.934], [10.011, 8.59, 10.416], [1.805, 3.415, 12.789], [6.322, 9.556, 6.447], [4.019, 7.942, 6.865], [8.679, 4.283, 8.721], [5.173, 5.699, 10.252], [0.606, 7.319, 12.497], [1.177, 5.092, 6.73], [6.14, 9.698, 8.065], [0.122, 8.522, 5.885], [1.363, 1.844, 12.993], [4.744, 5.787, 8.727], [5.435, 4.437, 6.112], [9.903, 0.354, 8.983], [5.176, 5.81, 11.883], [5.652, 0.36, 5.787], [0.051, 3.935, 6.508], [5.972, 9.505, 12.63], [9.838, 3.474, 7.903], [5.089, 2.832, 10.207], [8.956, 8.503, 7.921], [1.598, 0.561, 10.598], [1.669, 0.425, 12.209], [6.264, 2.258, 9.257], [4.578, 7.365, 8.302], [5.369, 8.294, 6.034], [9.338, 4.465, 5.554], [6.999, 8.379, 11.996], [8.583, 6.984, 5.643], [2.973, 9.179, 6.775], [10.505, 2.512, 10.197], [1.333, 9.26, 6.732], [5.412, 1.902, 7.949], [3.212, 3.249, 11.991], [9.041, 8.372, 6.299], [4.946, 10.242, 14.89], [1.845, 1.586, 6.63], [8.56, 8.469, 12.535], [5.596, 4.886, 7.674], [4.756, 2.984, 11.753], [6.223, 9.964, 9.65], [3.397, 1.702, 6.221], [0.462, 9.88, 12.6], [3.217, 5.222, 8.414], [0.969, 8.95, 8.288], [6.674, 5.241, 5.414], [6.914, 7.765, 24.157], [7.331, 5.745, 17.32], [10.87, 6.026, 24.53], [1.552, 2.457, 19.842], [0.441, 0.796, 20.366], [2.195, 4.398, 17.444], [2.812, 9.522, 24.577], [5.617, 9.514, 24.526], [3.13, 4.267, 22.753], [0.411, 4.278, 22.567], [4.356, 9.44, 21.002], [6.68, 2.182, 20.037], [2.812, 6.016, 24.571], [8.386, 0.768, 22.766], [6.912, 0.765, 24.153], [8.058, 9.518, 24.583], [0.634, 4.272, 20.417], [0.417, 0.769, 22.57], [10.01, 6.155, 17.086], [10.862, 2.529, 24.521], [3.136, 0.767, 22.762], [1.123, 6.696, 15.192], [5.667, 7.759, 22.568], [8.389, 7.772, 22.772], [8.332, 9.447, 19.185], [7.893, 2.723, 17.386], [9.678, 2.536, 20.953], [5.66, 4.264, 22.56], [2.806, 2.521, 24.572], [9.653, 9.625, 20.873], [5.276, 0.736, 20.458], [9.491, 0.886, 18.838], [3.207, 5.934, 18.303], [0.419, 7.783, 22.577], [4.54, 4.377, 18.774], [8.383, 4.273, 22.76], [4.25, 6.016, 23.044], [8.053, 2.518, 24.572], [9.501, 6.022, 23.056], [1.663, 4.27, 24.15], [0.54, 7.998, 16.794], [5.666, 0.761, 22.565], [9.947, 9.598, 16.358], [5.615, 6.01, 24.522], [5.652, 7.88, 20.451], [1.804, 7.506, 18.362], [3.188, 9.267, 18.366], [8.775, 6.107, 18.742], [5.611, 2.517, 24.519], [4.974, 1.825, 16.871], [8.72, 4.114, 15.046], [1.668, 7.772, 24.16], [1.663, 0.771, 24.155], [4.945, 5.999, 20.961], [4.252, 9.518, 23.049], [8.058, 6.015, 24.581], [9.496, 2.522, 23.047], [7.406, 7.549, 19.472], [10.868, 9.53, 24.541], [4.247, 2.518, 23.042], [4.357, 2.57, 20.925], [9.828, 6.004, 20.762], [1.635, 9.858, 19.718], [8.426, 2.806, 19.331], [9.768, 8.046, 18.671], [6.908, 4.266, 24.148], [9.173, 0.898, 16.579], [9.505, 9.522, 23.061], [3.137, 7.77, 22.765], [5.651, 4.161, 20.429], [9.89, 4.217, 18.823], [10.53, 2.233, 16.295], [5.9, 7.581, 14.946], [6.051, 3.824, 15.12], [3.3, 2.629, 18.281], [7.354, 2.765, 13.622], [7.456, 10.356, 17.56], [7.497, 4.607, 19.77], [4.254, 7.642, 19.076], [7.362, 4.222, 16.29], [0.472, 4.39, 16.053], [7.563, 1.133, 15.21], [2.037, 6.599, 13.559], [5.648, 4.242, 12.344], [3.062, 8.006, 14.039], [4.988, 9.337, 17.186], [2.004, 5.622, 20.097], [3.797, 6.778, 16.57], [2.26, 9.248, 16.647], [1.891, 4.42, 14.076], [0.74, 4.247, 11.884], [0.776, 7.753, 20.339], [4.439, 8.257, 15.539], [5.922, 0.414, 16.29], [6.736, 9.81, 20.303], [3.95, 0.599, 18.968]]}, "notes_on_the_results": {"known_limit": "Where our DFT code holds a lanthanide's 4f shell in the core, it uses pslibrary's PAW files with an added f projector. That projector was set by agreement with VASP, so a repeat in VASP isn't wholly independent. "}, "run_times": ["melt and quench of 2 cells with the learned potential PET-MAD, 64 runs (168 atoms): 2,110 to 5,756 s each on 4 vCPUs (AMD EPYC, Intel Xeon).", "r²SCAN relaxation in our DFT code, 128 runs (168 atoms): 141 to 1,227 s each on 16 vCPUs (AMD EPYC, Intel Xeon).", "HSE06 single point in our DFT code, 4 runs (168 atoms): 643 to 1,823 s each on 16 vCPUs (AMD EPYC, Intel Xeon)."]}